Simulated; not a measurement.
{"formula": "Tl2Te2O5", "space_group": "P2_1/c", "property": "spin–orbit splittings at the band edges", "method": {"name": "r²SCAN with spin–orbit coupling", "program": "dft", "known_error": "In our tests on 11 semiconductors with no atom heavier than tellurium, r²SCAN's split-off energies were typically 5% under the measured ones (in Carrier and Wei, arXiv:cond-mat/0403409), while its gaps are usually too narrow, and its spin splittings have had only one test against measurement (Sakano et al., arXiv:1205.3005)."}, "notes": ["The bands, and so the gap, were made self-consistent with spin–orbit coupling, with no atom moved.", "The crystal has an inversion, which with time reversal keeps every level twofold, so no band's spins are split.", "Coordinates of k are in the reciprocal axes of the conventional cell.", "The remaining notes are on the crystal's structure and ground state.", "The gap in r²SCAN+rVV10 is typically 20 to 30% too narrow, by our tests.", "With spin–orbit coupling a gap in r²SCAN+rVV10 is usually too narrow, so it needn't be nearer the real one than the gap without."], "caution": "The crystal's structure or ground state is in some doubt; see the notes after the results.", "values": {"r²SCAN_gap_without_the_coupling_eV": 2.86, "r²SCAN_gap_with_the_coupling_eV": 2.73, "valence_top_at": "near k = (0, 0.25, 0)", "conduction_bottom_at": "near k = (0.2, 0, −0.2)", "valence_spin_splitting_meV": 0, "valence_spin_splitting_coefficient_α_eV_Å": 0, "conduction_spin_splitting_meV": 0, "conduction_spin_splitting_coefficient_α_eV_Å": 0}, "structure": {"cell": {"a": 7.089, "b": 12.042, "c": 8.392, "beta": 115.87}, "sites": [["Tl", "4e", 0.009, 0.2125, 0.2773], ["Tl", "4e", 0.273, 0.5544, 0.0121], ["Te", "4e", 0.2823, 0.0297, 0.0036], ["Te", "4e", 0.4443, 0.2044, 0.7111], ["O", "4e", 0.2197, 0.173, 0.0956], ["O", "4e", 0.2272, 0.1274, 0.7376], ["O", "4e", 0.3814, 0.1548, 0.4811], ["O", "4e", 0.3764, 0.5462, 0.729], ["O", "4e", 0.4445, 0.5937, 0.4263]], "relaxed_in": "r²SCAN+rVV10", "starting_structure": "a calculated one from the Materials Project"}, "ground_state": {"method": "r²SCAN+rVV10", "program": "dft", "energy_above_hull_meV_per_atom": 0, "magnetic_order": "none"}, "notes_on_the_results": {"notes": ["Without the coupling, neither edge is a threefold level that lies clear of the other bands, so no split-off energy is given.", "The remaining notes are on the crystal's structure and ground state.", "The ground state's band edges weren't searched for again with spin–orbit coupling, so its gap with that may be too wide."]}, "run_times": {"this_property": ["r²SCAN single point (36 atoms, 20 k-points): 28 s on 4 vCPUs (AMD EPYC).", "r²SCAN single point (36 atoms, 72 k-points): 20 s on 16 vCPUs (AMD EPYC).", "r²SCAN single point with band energies, 4 runs (36 atoms, 20 k-points): from 16 s (bands at 10 k-points) to 40 s (bands at 70 k-points) on 16 vCPUs (AMD EPYC), summing to 1.8 min.", "r²SCAN+SOC single point with band energies (36 atoms, 20 k-points, with a search for the band edges over many further k-points): 50 s on 16 vCPUs (AMD EPYC).", "Together these used 49 vCPU-minutes."]}}